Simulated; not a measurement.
{"formula": "K2Mg5Sn3", "space_group": "I4/mmm", "property": "plasma frequency and Fermi velocity", "method": {"name": "r²SCAN", "program": "The DFT code and BoltzTraP2 26.3.1", "known_error": "In our tests on 28 metals, its plasma frequencies missed the measured ones by 13% in the median and were mostly too high, most of all in the magnets Fe and FeSn, at 1.7 and 2.6 times the measured."}, "notes": ["BoltzTraP2 interpolated the bands from 9198 irreducible k-points. The sums over the Fermi surface are at 300 K, without spin–orbit coupling. The plasma frequency is Drude's, unscreened. All electrons are taken to have one mean free path λ, which isn't calculated. Correlations that make electrons heavier are left out."], "caution": "Some of these results are doubtful; see the notes after them.", "structure": {"cell": {"a": 4.965, "c": 23.402}, "sites": [["K", "4e", 0, 0, 0.3012], ["Mg", "2a", 0, 0, 0], ["Mg", "8g", 0, 0.5, 0.0798], ["Sn", "2b", 0, 0, 0.5], ["Sn", "4e", 0, 0, 0.1411]], "relaxed_in": "r²SCAN", "starting_structure": "a calculated one from the Materials Project"}, "values": {"plasma_frequency_eV": 1.43, "rms_fermi_velocity_1e5_m_per_s": 2.6, "resistivity_times_mean_free_path_1e-16_ohm_m2": 69.6, "lowest_plasma_frequency_eV": 0.42, "highest_plasma_frequency_eV": 1.72, "resistivity_times_mean_free_path_along_best_axis_1e-16_ohm_m2": 48.3, "resistivity_times_mean_free_path_along_worst_axis_1e-16_ohm_m2": 592}, "ground_state": {"method": "r²SCAN", "program": "dft", "energy_above_hull_meV_per_atom": 0, "magnetic_order": "none"}, "notes_on_the_results": {"notes": ["The plasma frequency is 1.72 eV in the ab plane and 0.42 along c, with a root mean square of 1.43. On their own k-mesh, these sums have 0.33 states per eV and atom at the Fermi level.", "The resistivity times λ is 48.3 × 10⁻¹⁶ Ω m² in the ab plane and 592 along c, with a harmonic mean of 69.6.", "In this method it has few carriers, whose number rests on a slight overlap of the bands, so these figures are only rough."]}, "run_times": {"this_property": ["r²SCAN single point with band energies (10 atoms, 243 k-points, bands at 35 k-points): 14 s on 4 vCPUs (AMD EPYC).", "r²SCAN single point with band energies, 16 runs (10 atoms, 243 k-points): from 10 s (bands at 87 k-points) to 66 s (bands at 2,300 k-points) on 16 vCPUs (AMD EPYC), summing to 8.2 min.", "BoltzTraP2, band interpolation and Boltzmann transport, 5 runs (10 atoms, 5 bands): from 2 s (35 irreducible k-points) to 10 s (1,223 irreducible k-points) on 4 vCPUs (AMD EPYC), summing to 22 s.", "BoltzTraP2, band interpolation and Boltzmann transport, 2 runs (10 atoms, 5 bands): 68 s (3,553 irreducible k-points) and 8.1 min (9,198 irreducible k-points) on 32 vCPUs (AMD EPYC).", "Together these used 7.1 vCPU-hours."]}}